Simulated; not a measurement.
{"formula": "BaLuCuTe2Se", "space_group": "Cmcm", "property": "relaxed structure and formation energy", "method": {"name": "r²SCAN+rVV10", "program": "dft"}, "notes": ["A learned potential took the relaxation's first steps, and DFT finished it. No distortion of lower symmetry was looked for, except any that an order of spins or orbitals brings, so the crystal may be unstable against one.", "The values with spin–orbit coupling rest on a further run, with no atom moved. All the others leave it out.", "The hull is built from a list of measured and predicted phases of these elements, in the same method. Most of those were relaxed by a learned potential and then loosely by DFT, which in a few left the potential's cell as it was.", "In our tests the cohesive energies of 22 transition metals missed by 0.4 eV per atom on average, and a compound carries its elements' errors in proportion.", "Our list of phases has no other structure of this formula, so none was compared.", "r²SCAN+rVV10 puts Cu's and Ag's filled d levels too high, so such a compound's gap is typically 0.6 to 1.1 eV too narrow, and can close.", "With spin–orbit coupling a gap in r²SCAN+rVV10 is usually too narrow, so it needn't be nearer the real one than the gap without."], "structure": {"cell": {"a": 4.284, "b": 14.624, "c": 10.709}, "sites": [["Ba", "4c", 0, 0.2677, 0.25], ["Lu", "4a", 0, 0, 0], ["Cu", "4c", 0, 0.5285, 0.25], ["Te", "8f", 0, 0.3618, 0.5574], ["Se", "4c", 0, 0.9386, 0.25]], "relaxed_in": "r²SCAN+rVV10", "before_relaxation": {"source": "a calculated one from the Open Quantum Materials Database", "space_group": "Cmcm", "cell": {"a": 4.287, "b": 14.892, "c": 10.736}, "sites": [["Ba", "4c", 0, 0.2669, 0.25], ["Lu", "4a", 0, 0, 0], ["Cu", "4c", 0, 0.5273, 0.25], ["Te", "8f", 0, 0.3625, 0.5568], ["Se", "4c", 0, 0.9381, 0.25]]}}, "values": {"formation_energy_eV_per_atom": -1.551, "energy_above_hull_meV_per_atom": 1, "cohesive_energy_eV_per_atom": 4.66, "band_gap_eV": 0.79, "gap_is_direct": false, "least_direct_gap_eV": 1.22, "density_g_per_cm3": 7.03, "volume_Å3_per_atom": 27.96, "magnetic_order": "none", "formation_energy_with_spin_orbit_eV_per_atom": -1.543, "band_gap_with_spin_orbit_eV": 0.65, "least_direct_gap_with_spin_orbit_eV": 1.11, "dimensions_of_bonding": 3, "is_polar": false, "nearest_neighbours_Å": {"Cu–Se": 2.51, "Cu–Te": 2.61, "Lu–Se": 2.82, "Ba–Se": 3.29}, "neighbours": {"Ba": "2 Se at 3.29 Å and 6 Te (4 at 3.53 and 2 at 3.57 Å)", "Lu": "2 Se at 2.82 Å and 4 Te at 3.01 Å [LuSe₂Te₄ octahedron]", "Cu": "2 Se at 2.51 Å and 2 Te at 2.61 Å [CuSe₂Te₂ tetrahedron, angles 104 to 117°]", "Te": "1 Cu at 2.61 Å, 2 Lu at 3.01 Å and 3 Ba (2 at 3.53 and 1 at 3.57 Å)", "Se": "2 Cu at 2.51 Å (117° apart), 2 Lu at 2.82 Å and 2 Ba at 3.29 Å"}, "shortest_distances_of_other_pairs_Å": {"Lu–Cu": 3.45, "Ba–Cu": 3.82}, "lowest_mixture_of_other_formulas": [{"formula": "BaLuCuTe3", "space_group": "Cmcm", "share_of_atoms": 0.667, "formation_energy_eV_per_atom": -1.422, "structure_is_by_analogy": true}, {"formula": "BaLuCuSe3", "space_group": "Cmcm", "share_of_atoms": 0.333, "formation_energy_eV_per_atom": -1.812, "structure_is_by_analogy": true}], "energy_above_that_mixture_meV_per_atom": 1}, "notes_on_the_results": {"notes": ["Through its 6 Te and 2 Se, Ba shares faces with 2 Ba, edges with 4 Ba, 6 Lu and 3 Cu, and corners with 4 Lu and 4 Cu. Through its 4 Te and 2 Se, Lu shares edges with 6 Ba, 2 Lu and 4 Cu, and corners with 4 Ba and 2 Lu (Lu–Se–Lu 143°). Through its 2 Te and 2 Se, Cu shares edges with 3 Ba and 4 Lu, and corners with 4 Ba and 2 Cu (Cu–Se–Cu 117°).", "The formation energy is relative to bcc Ba, hcp Lu (ferromagnetic in r²SCAN+rVV10, unlike the real metal; the moments lower that metal by about 25 meV per Lu atom), fcc Cu, trigonal Te and trigonal Se.", "No moments survive from a start with parallel spins.", "The band gap is indirect, from Γ to the zone-boundary point k = (0, 1, 0). The least direct gap lies at the zone-boundary point k = (0, 1, 0). Here k is in the reciprocal axes of the conventional cell."], "on_the_method": {"known_error": "On compounds with a large volume per atom in our tests, it missed measured formation enthalpies by 0.06 eV per atom and volumes by 1.7% on average. Its competing phases and elements may have used any of our builds. Put on one zero, their energies agreed within 0.13 meV per atom in nine of ten, but about one magnetic run in fifty ended in another state."}}, "run_times": {"relaxation_and_ground_state": ["The learned potential PET-MAD, first guess at the structure, which DFT may not use (12 atoms): 17 s on 4 vCPUs (AMD EPYC).", "r²SCAN+rVV10 single point, 4 runs (12 atoms): from 19 s (48 k-points) to 45 s (160 k-points) on 4 vCPUs (Intel Xeon), summing to 2.3 min.", "r²SCAN+rVV10 relaxation (12 atoms, 81 k-points, 5 steps): 18 s on 16 vCPUs (Intel Xeon).", "r²SCAN+rVV10 single point with band energies (12 atoms, 80 k-points, bands at 99 k-points): 21 s on 16 vCPUs (Intel Xeon).", "r²SCAN+rVV10 single point with band energies (12 atoms, 80 k-points, bands at 8 k-points): 32 s on 4 vCPUs (Intel Xeon).", "r²SCAN+rVV10+SOC single point with band energies, 2 runs (12 atoms, 48 k-points): 33 s (with a search for the band edges over many further k-points) and 40 s (bands at 10 k-points) on 16 vCPUs (Intel Xeon).", "Together these used 42 vCPU-minutes."]}}